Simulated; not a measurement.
{"formula": "Ti3AuC", "space_group": "P2_1/m", "property": "Mössbauer parameters", "of": {"nucleus": "197Au"}, "method": {"name": "r²SCAN", "program": "dft", "known_error": "Those of linear gold(I) were 11 to 38% too small, and those of square-planar gold(III) up to 1.9 mm/s off, most of all where the measured one is near zero."}, "notes": ["Spin–orbit coupling is left out, which can move the gradients at and beside Au. In our tests it moved some heavy elements' by next to nothing, and Bi's in Bi₂Se₃ by over half.", "The line was fitted to shifts from −1.47 to +2.45 mm/s, so one outside that range may be further off."], "structure": {"cell": {"a": 6.298, "b": 3.122, "c": 7.361, "beta": 91.96}, "sites": [["Ti", "2e", 0.0923, 0.25, 0.1499], ["Ti", "2e", 0.1572, 0.25, 0.5876], ["Ti", "2e", 0.6376, 0.25, 0.1201], ["Au", "2e", 0.6206, 0.25, 0.6548], ["C", "2e", 0.1376, 0.25, 0.869]], "relaxed_in": "r²SCAN", "starting_structure": "a calculated one from the Alexandria database"}, "values": {"sites": {"Au": {"isomer_shift_mm_per_s": null, "quadrupole_splitting_mm_per_s": -2.13, "Vzz_1e21_V_per_m2": -19.3, "asymmetry": 0.52, "Vzz_axis": "at 75° to its shortest bond (to Ti)"}}}, "ground_state": {"method": "r²SCAN", "program": "dft", "energy_above_hull_meV_per_atom": 92, "magnetic_order": "none"}, "notes_on_the_results": {"notes": ["The parameters are for atoms at rest. Velocities are for the γ ray of 77.3 keV. The splitting has the sign of eQVzz, for the ground level's tabulated quadrupole moment Q of +547 mb (Stone, IAEA, INDC(NDS)-0833, 2021).", "At Au the isomer shift comes out as +5.16 mm/s.", "By Löwdin's projections in the DFT code, Au's d orbitals hold 9.56 electrons, and dxy + dx²−y² − (dxz + dyz)/2 − dz² is +0.04, with z along the axis of Vzz. These counts move charge from anions to cations, so they compare only between sites with like neighbours, and to about 0.03 electron. A positive imbalance makes Vzz more positive, but uneven p orbitals, which aren't counted, often outweigh it.", "The isomer shift is against a source in Pt, from the density at the nucleus by a straight line that is fitted to the measured shifts of 12 sites. It misses those by nearly a fifth of their range, so the shift isn't given as a value.", "The remaining notes are on the crystal's structure and ground state.", "The crystal lies 92 meV per atom above another structure of this formula, one from Alexandria in space group Pm-3m."]}, "run_times": {"this_property": ["r²SCAN single point with electric field gradients (10 atoms, 2,736 k-points): 91 s on 16 vCPUs (Intel Xeon).", "r²SCAN single point with electric field gradients on a coarser k-mesh as a check (10 atoms, 1,300 k-points): 2.9 min on 4 vCPUs (Intel Xeon).", "r²SCAN single point (10 atoms, 600 k-points): 28 s on 16 vCPUs (Intel Xeon).", "Together these used 43 vCPU-minutes."]}}